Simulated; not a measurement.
{"formula": "Fe3Ni2Pd3", "space_group": "Pmmm", "property": "plasma frequency and Fermi velocity", "method": {"name": "r²SCAN", "program": "The DFT code and BoltzTraP2 26.3.1", "known_error": "In our tests on 28 metals, its plasma frequencies missed the measured ones by 13% in the median and were mostly too high, most of all in the magnets Fe and FeSn, at 1.7 and 2.6 times the measured."}, "notes": ["BoltzTraP2 interpolated the bands from 847 irreducible k-points. The sums over the Fermi surface are at 300 K, without spin–orbit coupling. The plasma frequency is Drude's, unscreened. All electrons are taken to have one mean free path λ, which isn't calculated. Correlations that make electrons heavier are left out.", "These are the figures of the magnetic order that is given, and can change much with that order.", "The remaining notes are on the crystal's structure and ground state.", "r²SCAN puts the magnetic metals Cr, Fe and Co too low in energy beside many of their compounds, so one that has been made can seem unstable, most of all where that element is among its competing phases.", "r²SCAN can give a metal moments that are too large, or that the real one lacks, and can choose the wrong order."], "values": {"plasma_frequency_eV": 5.86, "rms_fermi_velocity_1e5_m_per_s": 5.61, "resistivity_times_mean_free_path_1e-16_ohm_m2": 10.6, "lowest_plasma_frequency_eV": 5.6, "highest_plasma_frequency_eV": 6.1, "resistivity_times_mean_free_path_along_best_axis_1e-16_ohm_m2": 9.61, "resistivity_times_mean_free_path_along_worst_axis_1e-16_ohm_m2": 13.0, "spin_polarisation_of_current_percent": 62}, "structure": {"cell": {"a": 3.629, "b": 3.752, "c": 7.568}, "sites": [["Fe", "1a", 0, 0, 0], ["Fe", "1c", 0, 0, 0.5], ["Fe", "1f", 0.5, 0.5, 0], ["Ni", "2r", 0, 0.5, 0.2412], ["Pd", "1h", 0.5, 0.5, 0.5], ["Pd", "2s", 0.5, 0, 0.2435]], "relaxed_in": "r²SCAN", "starting_structure": "a calculated one from the Alexandria database"}, "ground_state": {"method": "r²SCAN", "program": "dft", "energy_above_hull_meV_per_atom": 39, "magnetic_order": "ferromagnetic"}, "notes_on_the_results": {"notes": ["The plasma frequency is 6.10 eV along a, 5.85 along b and 5.60 along c, with a root mean square of 5.86.", "The resistivity times λ is 9.61 × 10⁻¹⁶ Ω m² along a, 9.77 along b and 13.0 along c, with a harmonic mean of 10.6.", "The mean plasma frequency is 5.28 eV for the majority spin and 2.54 eV for the minority spin, which add in squares. In these sums the two spins have 0.14 and 0.39 states per eV and atom, with root-mean-square velocities of 9.81 and 2.84 × 10⁵ m/s. With one relaxation time, the current's spin polarisation is 62%, in favour of the majority spin."]}, "run_times": {"this_property": ["r²SCAN single point with band energies, 6 runs (8 atoms, 880 k-points, spin-polarised): from 20 s (bands at 132 k-points) to 39 s (bands at 320 k-points) on 16 vCPUs (AMD EPYC), summing to 2.7 min.", "BoltzTraP2, band interpolation and Boltzmann transport, 3 runs (8 atoms, 16 bands): from 38 s (847 irreducible k-points) to 48 s (343 irreducible k-points) on 4 vCPUs (AMD EPYC), summing to 2.1 min.", "Together these used 52 vCPU-minutes."]}}